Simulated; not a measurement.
{"formula": "Sr2InMoO6", "space_group": "P2_1/c", "property": "lattice thermal conductivity", "of": {"temperature_K": 300}, "method": {"name": "the phonons' Boltzmann equation with three-phonon, four-phonon and isotope scattering but none by spins, and wave-like tunnelling between branches, on forces from r²SCAN+U", "program": "The DFT code, phono3py 4.13 and FourPhonon 1.3, with our own scripts for the force constants", "known_error": "Our test against measurement left out runs that failed such a check."}, "notes": ["The crystal is taken as perfectly ordered, and any mixing of its elements on one kind of site, as in a solid solution, would usually lower the conductivity, and greatly if their masses differ widely.", "The forces are those of the ferromagnetic state that was calculated, at 0 K. Heat that the spins carry is left out, and so is their scattering of phonons. That scattering would lower the lattice's part, above all where the spins are disordered. In our test at 300 K, MnF₂, MnO and MnTe, and NiO and Fe₂O₃ with a U, came out at 0.7 to 1.4 times their measured conductivities, but Cr₂O₃ at 3.4 times.", "Wavevectors q are in the reciprocal axes of the conventional cell.", "The remaining notes are on the crystal's structure and ground state.", "The gap in r²SCAN+U may be too narrow, but a U on Mo or W can also open a gap in a crystal that is really a metal.", "r²SCAN+U can choose the wrong magnetic order, or give one to a crystal that really has none.", "A U can give moments to a compound with one d electron that really has none, as it does the metal SrVO₃, and VO₂, whose ions really pair."], "caution": "Some of these results are doubtful; see the notes after them.", "values": {"conductivity_W_per_m_K": null}, "structure": {"cell": {"a": 5.694, "b": 5.74, "c": 9.883, "beta": 124.66}, "sites": [["Sr", "4e", 0.2557, 0.0318, 0.7513], ["In", "2a", 0, 0, 0], ["Mo", "2d", 0.5, 0, 0.5], ["O", "4e", 0.189, 0.0196, 0.2585], ["O", "4e", 0.2663, 0.6988, 0.0321], ["O", "4e", 0.3343, 0.2213, 0.0402]], "relaxed_in": "r²SCAN+U (U = 2.7 eV on Mo)", "starting_structure": "a calculated one from the Alexandria database"}, "ground_state": {"method": "r²SCAN+U", "program": "dft", "energy_above_hull_meV_per_atom": 8, "magnetic_order": "ferromagnetic"}, "notes_on_the_results": {"notes": ["Those differ slightly, which adds to the error of any difference between the runs, and can by itself fail a check.", "The conductivity isn't settled, since the fitted force constants miss the cubic forces by 27.3%, where the limit is 25%. That is a failure of the fit, which in a magnet or a metal can come of the electrons changing their state as the atoms move.", "The solution itself came to 3.81 W/(m K), as a mean over directions. That and the figures below may be far off, and count as no values. The force constants were fitted to the forces in 68 randomly displaced supercells, with Born charges found by perturbation theory with PBEsol+U, on the crystal as relaxed in that, with a U of 4.38 eV on Mo.", "By direction, the solution came to 3.69 W/(m K) along a, 3.50 along b and 3.85 along c, and its principal values are 3.50, 3.61 and 4.32. The lowest lies along b.", "The heat capacity is 2.56 MJ/(m³ K). In displacements as large as classical thermal motion's, the cubic forces are 17% of the harmonic ones. The strongest bonds set that figure, which says little of a loosely held atom. Over all the modes, most of which carry little heat, the phonons' widths are on average 3.1% of their frequencies. Four-phonon collisions make 5% of the scattering of those that carry the heat.", "Half of the heat is carried by phonons below 62 cm⁻¹, and nine tenths below 182, in a spectrum that reaches 784. Half is carried by free paths of over 26 nm, in modes that hold 0.55% of the heat capacity. Half is carried by phonons that are faster than 3.0 km/s, and half by those that live longer than 9.0 ps. These medians follow whichever modes still carry the heat, so more scattering can raise them.", "By frequency, in steps of 50 cm⁻¹ from zero, the shares of the heat are 35, 37, 11, 8, 3 and 1%, with 5% above 300. By branch, counted from the lowest at each wavevector, the first 6 carry 21, 20, 26, 2, 3 and 1%, and the other 54 together 27%.", "These are the 8 modes with the largest shares of the heat on this mesh of 405 wavevectors, each with its number of equivalent wavevectors, its frequency, speed and lifetime, and their joint share: branch 3 at q = (1/9, 0, −1/5), ×2, 49 cm⁻¹, 6.3 km/s, 23 ps, 4.0%; branch 3 at q = (1/9, 0, 0), ×2, 50 cm⁻¹, 6.1 km/s, 24 ps, 4.0%; branch 3 at q = (0, 1/9, 1/5), ×4, 65 cm⁻¹, 5.8 km/s, 14 ps, 3.4%; branch 3 at q = (0, 0, 1/5), ×2, 52 cm⁻¹, 6.1 km/s, 19 ps, 3.2%; branch 3 at q = (1/9, 1/9, −1/5), ×4, 62 cm⁻¹, 5.9 km/s, 11 ps, 2.8%; branch 3 at q = (0, 1/9, 0), ×2, 38 cm⁻¹, 5.7 km/s, 22 ps, 2.7%; branch 3 at q = (1/9, 1/9, 0), ×4, 64 cm⁻¹, 5.8 km/s, 9.9 ps, 2.5%; branch 1 at q = (0, 0, 1/5), ×2, 28 cm⁻¹, 3.4 km/s, 40 ps, 2.1%. The modes nearest Γ also stand for the longer waves that the mesh misses, so their shares, and those of the lowest frequencies, depend on the mesh.", "It would be 5% higher without four-phonon scattering, the same with one isotope of each element, and the same by relaxation times, which treat every collision as resisting the flow. Tunnelling between modes gives 14% of it, or 0.52 W/(m K), which is left out of the shares of the heat above. Our own correction for the longest sound waves, which phono3py's mesh samples poorly, gives 15% of the conductivity. In grains of 100 nm, whose walls scatter every phonon, it is 2.84 W/(m K), or 75% as much. That includes 0.52 W/(m K) of tunnelling, which was calculated again with the walls' scattering added to the modes' widths. Of the heat in those grains, tunnelling aside, half is carried below 74 cm⁻¹ and nine tenths below 220, and the lowest three branches carry 55%. With tunnelling, the conductivity within such a grain is 2.75 W/(m K) along a, 2.71 along b and 2.82 along c. Tunnelling isn't calculated again for the mean values without four-phonon scattering and with one isotope of each element, but is held at 0.52 W/(m K).", "By the fitted force constants, the lowest optical mode at Γ is 96 cm⁻¹, with 72% of its kinetic energy on Sr and 13% on In; and the lowest mode of the waves that double the cell, at q = (0, 0, 1/2), is 65 cm⁻¹, moving the atoms mostly along b, with 47% of its kinetic energy on Sr, 23% on In, 16% on O and 15% on Mo. A mode can be low because its atoms are heavy, so these shares needn't show which atom is held most loosely.", "A separate calculation of its harmonic spectrum, by frozen waves, found no imaginary mode at its own wavevectors."]}, "run_times": {"this_property": ["Drawing of randomly displaced supercells: 3 s on 4 vCPUs (AMD EPYC).", "r²SCAN+U single point, 70 runs (spin-polarised): from 26 s (60 atoms, 6 k-points) to 5.7 min (100 atoms, 2×2×2 k-mesh) on 16 vCPUs (AMD EPYC), summing to 1.7 h.", "r²SCAN+U single point, 4 runs (6 k-points, spin-polarised): from 4.5 min (80 atoms) to 7.6 min (100 atoms) on 16 vCPUs (AMD EPYC), summing to 23 min.", "PBEsol+U single point, 4 runs (20 atoms, spin-polarised): from 9 s (24 k-points, light settings) to 16 s (36 k-points) on 4 vCPUs (AMD EPYC), summing to 51 s.", "PBEsol+U single point (20 atoms, 150 k-points, spin-polarised): 16 s on 16 vCPUs (AMD EPYC).", "PBEsol+U search for the lowest filling of the orbitals, 2 runs (20 atoms, 12 k-points, spin-polarised, light settings): 11 s to 2.0 min each on 4 vCPUs (AMD EPYC).", "PBEsol+U relaxation (20 atoms, 36 k-points, spin-polarised, 7 steps): 17 s on 16 vCPUs (AMD EPYC).", "PBEsol+U single point with band energies, 3 runs (20 atoms, 150 k-points, spin-polarised): from 14 s (bands at 10 k-points) to 30 s (bands at 97 k-points) on 16 vCPUs (AMD EPYC), summing to 61 s.", "PBEsol+U DFPT permittivity and Born charges with their ground state (20 atoms, 96 k-points, further k-points of its own for the field's response, spin-polarised): 1.9 min on 16 vCPUs (AMD EPYC).", "phono3py and FourPhonon, phonon Boltzmann transport with three-phonon scattering and randomly sampled four-phonon processes, after a fit of force constants to given forces (20 atoms, 405 three-phonon q-points): 11 min on 16 vCPUs (AMD EPYC).", "Together these used 37 vCPU-hours."]}}